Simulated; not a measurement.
{"series": "Ions by the loss of I from MBrI3, in the gas", "what_changes": "the central atom, M", "about": "These values are gathered from the members' own records, and the series may have further members that aren't given here. A pair of members is compared in the methods that have both. The methods disagree on it if two put it in opposite orders, each by more than any stated margin, and it's otherwise too close to tell if one is within that margin. Signs are counted likewise. A percentage is null where the mean size is within the margin. Agreement between methods doesn't show that they're right.", "quantities": [{"quantity": "the threshold at 0 K of dissociative attachment, with the electron on what is lost, in eV", "methods_and_checks": ["A threshold is the least energy that an electron has to bring for the parts at rest, with no barrier or resonance calculated, and a negative one means that the step gives out energy. Single points in PySCF, in a triple-zeta basis with diffuse functions (quadruple zeta for CCSD(T)), on ωB97X-D3(BJ) structures, with a shared spin–orbit shift and, unless the value is vertical, zero-point energy. A member may never have been made. Each ion has the lowest form that any start reached. Other isomers weren't searched for, and may lie lower. Thresholds of attachment aren't checked against measurements."], "members": [{"member": "e⁻ + CBrI3 → CBrI2 + I⁻", "ωB97M-V": -1.36, "PBE0-D3(BJ)": -1.45, "r²SCAN-D4": -1.64, "B2GP-PLYP-D3(BJ)": -1.24, "CCSD(T)": -1.35}, {"member": "e⁻ + SiBrI3 → SiBrI2 + I⁻", "ωB97M-V": -0.1, "PBE0-D3(BJ)": -0.15, "r²SCAN-D4": -0.3, "B2GP-PLYP-D3(BJ)": -0.07, "CCSD(T)": -0.15}, {"member": "e⁻ + GeBrI3 → GeBrI2 + I⁻", "ωB97M-V": -0.69, "PBE0-D3(BJ)": -0.65, "r²SCAN-D4": -0.79, "B2GP-PLYP-D3(BJ)": -0.55, "CCSD(T)": -0.63}, {"member": "e⁻ + SnBrI3 → SnBrI2 + I⁻", "ωB97M-V": -0.7, "PBE0-D3(BJ)": -0.69, "r²SCAN-D4": -0.82, "B2GP-PLYP-D3(BJ)": -0.6, "CCSD(T)": -0.66}], "agreement": {"margin": 0.05, "all methods": {"on_each_member's_sign": {"agree": 4, "disagree": 0}, "on_each_pair's_order": {"agree": 5, "disagree": 0, "too_close_to_tell": 1}}, "PBE0-D3(BJ) against ωB97M-V": {"on_each_member's_sign": {"agree": 4, "disagree": 0}, "on_each_pair's_order": {"agree": 5, "disagree": 0, "too_close_to_tell": 1}, "mean_difference": -0.0225, "mean_absolute_difference_as_percent_of_the_mean_size": 6.7, "mean_absolute_difference_in_changes_between_members_as_percent_of_their_mean_size": 11.9}, "r²SCAN-D4 against ωB97M-V": {"on_each_member's_sign": {"agree": 4, "disagree": 0}, "on_each_pair's_order": {"agree": 5, "disagree": 0, "too_close_to_tell": 1}, "mean_difference": -0.175, "mean_absolute_difference_as_percent_of_the_mean_size": 24.6, "mean_absolute_difference_in_changes_between_members_as_percent_of_their_mean_size": 16.4}, "B2GP-PLYP-D3(BJ) against ωB97M-V": {"on_each_member's_sign": {"agree": 4, "disagree": 0}, "on_each_pair's_order": {"agree": 5, "disagree": 0, "too_close_to_tell": 1}, "mean_difference": 0.0975, "mean_absolute_difference_as_percent_of_the_mean_size": 13.7, "mean_absolute_difference_in_changes_between_members_as_percent_of_their_mean_size": 9.2}, "CCSD(T) against ωB97M-V": {"on_each_member's_sign": {"agree": 4, "disagree": 0}, "on_each_pair's_order": {"agree": 5, "disagree": 0, "too_close_to_tell": 1}, "mean_difference": 0.015, "mean_absolute_difference_as_percent_of_the_mean_size": 5.6, "mean_absolute_difference_in_changes_between_members_as_percent_of_their_mean_size": 9.5}}}, {"quantity": "the threshold at 0 K of dissociative ionisation, in eV", "methods_and_checks": ["A threshold is the least energy that an electron has to bring for the parts at rest, with no barrier or resonance calculated, and a negative one means that the step gives out energy. Single points in PySCF, in a triple-zeta basis with diffuse functions (quadruple zeta for CCSD(T)), on ωB97X-D3(BJ) structures, with a shared spin–orbit shift and, unless the value is vertical, zero-point energy. A member may never have been made. Each ion has the lowest form that any start reached. Other isomers weren't searched for, and may lie lower. The check that follows covers only the members that are marked as within it. On 16 measured thresholds of dissociative ionisation (of halomethanes, three hydrides and three carbonyls), ωB97M-V is off by a mean of 0.25 eV (2.1%), which passes the limit of 3% that was set beforehand, as do its trends."], "members": [{"member": "e⁻ + CBrI3 → CBrI2⁺ + I + 2 e⁻", "note": "It's within the check.", "ωB97M-V": 9.17, "PBE0-D3(BJ)": 9.11, "r²SCAN-D4": 8.9, "B2GP-PLYP-D3(BJ)": 9.14, "CCSD(T)": 9.15}, {"member": "e⁻ + SiBrI3 → SiBrI2⁺ + I + 2 e⁻", "ωB97M-V": 10.14, "PBE0-D3(BJ)": 10.23, "r²SCAN-D4": 10.13, "B2GP-PLYP-D3(BJ)": 10.13, "CCSD(T)": 10.1}, {"member": "e⁻ + GeBrI3 → GeBrI2⁺ + I + 2 e⁻", "ωB97M-V": 10.02, "PBE0-D3(BJ)": 10.1, "r²SCAN-D4": 10.04, "B2GP-PLYP-D3(BJ)": 10.05, "CCSD(T)": 10.0}, {"member": "e⁻ + SnBrI3 → SnBrI2⁺ + I + 2 e⁻", "ωB97M-V": 10.11, "PBE0-D3(BJ)": 10.16, "r²SCAN-D4": 10.13, "B2GP-PLYP-D3(BJ)": 10.13, "CCSD(T)": 10.09}], "agreement": {"margin": 0.05, "all methods": {"on_each_member's_sign": {"agree": 4, "disagree": 0}, "on_each_pair's_order": {"agree": 5, "disagree": 0, "too_close_to_tell": 1}}, "PBE0-D3(BJ) against ωB97M-V": {"on_each_member's_sign": {"agree": 4, "disagree": 0}, "on_each_pair's_order": {"agree": 5, "disagree": 0, "too_close_to_tell": 1}, "mean_difference": 0.04, "mean_absolute_difference_as_percent_of_the_mean_size": 0.7, "mean_absolute_difference_in_changes_between_members_as_percent_of_their_mean_size": 16.0}, "r²SCAN-D4 against ωB97M-V": {"on_each_member's_sign": {"agree": 4, "disagree": 0}, "on_each_pair's_order": {"agree": 5, "disagree": 0, "too_close_to_tell": 1}, "mean_difference": -0.06, "mean_absolute_difference_as_percent_of_the_mean_size": 0.8, "mean_absolute_difference_in_changes_between_members_as_percent_of_their_mean_size": 30.0}, "B2GP-PLYP-D3(BJ) against ωB97M-V": {"on_each_member's_sign": {"agree": 4, "disagree": 0}, "on_each_pair's_order": {"agree": 5, "disagree": 0, "too_close_to_tell": 1}, "mean_difference": 0.0025, "mean_absolute_difference_as_percent_of_the_mean_size": 0.2, "mean_absolute_difference_in_changes_between_members_as_percent_of_their_mean_size": 7.0}, "CCSD(T) against ωB97M-V": {"on_each_member's_sign": {"agree": 4, "disagree": 0}, "on_each_pair's_order": {"agree": 5, "disagree": 0, "too_close_to_tell": 1}, "mean_difference": -0.025, "mean_absolute_difference_as_percent_of_the_mean_size": 0.3, "mean_absolute_difference_in_changes_between_members_as_percent_of_their_mean_size": 2.0}}}, {"quantity": "the threshold at 0 K of dissociative attachment, with the electron on what remains, in eV", "methods_and_checks": ["A threshold is the least energy that an electron has to bring for the parts at rest, with no barrier or resonance calculated, and a negative one means that the step gives out energy. Single points in PySCF, in a triple-zeta basis with diffuse functions (quadruple zeta for CCSD(T)), on ωB97X-D3(BJ) structures, with a shared spin–orbit shift and, unless the value is vertical, zero-point energy. A member may never have been made. Each ion has the lowest form that any start reached. Other isomers weren't searched for, and may lie lower. Thresholds of attachment aren't checked against measurements."], "members": [{"member": "e⁻ + CBrI3 → CBrI2⁻ + I", "ωB97M-V": -0.78, "PBE0-D3(BJ)": -0.75, "r²SCAN-D4": -1.0, "B2GP-PLYP-D3(BJ)": -0.66, "CCSD(T)": -0.86}, {"member": "e⁻ + SiBrI3 → SiBrI2⁻ + I", "ωB97M-V": -0.48, "PBE0-D3(BJ)": -0.26, "r²SCAN-D4": -0.3, "B2GP-PLYP-D3(BJ)": -0.29, "CCSD(T)": -0.42}, {"member": "e⁻ + GeBrI3 → GeBrI2⁻ + I", "ωB97M-V": -1.6, "PBE0-D3(BJ)": -1.37, "r²SCAN-D4": -1.45, "B2GP-PLYP-D3(BJ)": -1.35, "CCSD(T)": -1.49}, {"member": "e⁻ + SnBrI3 → SnBrI2⁻ + I", "ωB97M-V": -1.72, "PBE0-D3(BJ)": -1.55, "r²SCAN-D4": -1.62, "B2GP-PLYP-D3(BJ)": -1.61, "CCSD(T)": -1.68}], "agreement": {"margin": 0.05, "all methods": {"on_each_member's_sign": {"agree": 4, "disagree": 0}, "on_each_pair's_order": {"agree": 6, "disagree": 0}}, "PBE0-D3(BJ) against ωB97M-V": {"on_each_member's_sign": {"agree": 4, "disagree": 0}, "on_each_pair's_order": {"agree": 6, "disagree": 0}, "mean_difference": 0.162, "mean_absolute_difference_as_percent_of_the_mean_size": 14.2, "mean_absolute_difference_in_changes_between_members_as_percent_of_their_mean_size": 14.3}, "r²SCAN-D4 against ωB97M-V": {"on_each_member's_sign": {"agree": 4, "disagree": 0}, "on_each_pair's_order": {"agree": 6, "disagree": 0}, "mean_difference": 0.0525, "mean_absolute_difference_as_percent_of_the_mean_size": 14.2, "mean_absolute_difference_in_changes_between_members_as_percent_of_their_mean_size": 27.5}, "B2GP-PLYP-D3(BJ) against ωB97M-V": {"on_each_member's_sign": {"agree": 4, "disagree": 0}, "on_each_pair's_order": {"agree": 6, "disagree": 0}, "mean_difference": 0.167, "mean_absolute_difference_as_percent_of_the_mean_size": 14.6, "mean_absolute_difference_in_changes_between_members_as_percent_of_their_mean_size": 10.8}, "CCSD(T) against ωB97M-V": {"on_each_member's_sign": {"agree": 4, "disagree": 0}, "on_each_pair's_order": {"agree": 6, "disagree": 0}, "mean_difference": 0.0325, "mean_absolute_difference_as_percent_of_the_mean_size": 6.3, "mean_absolute_difference_in_changes_between_members_as_percent_of_their_mean_size": 13.0}}}]}